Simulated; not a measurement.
{"material": "amorphous Al₀.₉B₀.₁O₁.₅ on GaN", "family": "amorphous insulators on GaN and silicon carbide", "design": {"channel": "GaN", "host": "Al", "guest": "B", "share": 0.1, "nitrogen": 0}, "what": "one periodic stack of amorphous Al₀.₉B₀.₁O₁.₅ and GaN(0001), with two interfaces", "formula": "Al47Ga120B5H18N120O87", "method": "Quenched from the melt with the learned potential PET-MAD, and partly relaxed in r²SCAN with the channel's inner planes held. The barriers use this stack's line-up, HSE06 edges for the channel, and dielectric-dependent PBE0 edges for the vibrating glass. The channel is two mirrored halves, whose backs are capped with hydrogen and face each other across a gap.", "check_against_measurements": {"summary": "Barriers for holes were compared with 18 photoemission values from three groups, mostly of simple oxides on GaN. A change of insulator within one group's values was 0.63 eV off, against 1.03 eV for predicting no change, but among the metal oxides alone it was hardly better than predicting no change. Barriers for electrons failed the same check (1.6 eV off, no better than no change), and oxynitrides, the interface's own dipole and the other properties are unchecked.", "properties": {"barrier for holes": {"bar": "missed, with an error in a change of 0.63 eV, where 0.5 was allowed and predicting no change gives 1.03", "least_change_taken_as_resolved": "0.65 eV"}}, "failed": {"barrier for electrons": "an error in a change of 1.63 eV, against a bar of 0.50 and 1.60 for predicting no change"}}, "known_limit": "Against 12 measured cases on GaN and SiC, ten of this method's conduction edges were within about 0.8 eV, as often high as low. MgO's was about 3 eV too low, and that of an oxide of Al and Ti 1.5 eV too high. So a change in the barrier for electrons between insulators was no better than predicting none.", "caveats": ["By our own rule, a cell is partly crystallised if its cations' strongest Bragg peak is over half a perfect crystal's. Glassy ones have 0.15 to 0.4 of it, and some lie between.", "The hybrid's gaps of these glasses can miss those of real films by about 2 eV either way. Silica's is 9.9 eV against a measured 8.9 (Afanas'ev and Stesmans, 2000), and MgO's barriers on GaN are 2.3 eV for holes and 0.1 for electrons, against a measured 1.2 and 2.8 (Supardan and colleagues, 2019)."], "against_photoemission": "This very pair wasn't compared. In the check's Al₂O₃ on GaN, the insulator's conduction edge over the channel's valence edge is 0.13 eV above the median of 3 series of measurements (whose values span 0.8 eV), and the barrier for holes is within 0.1 eV of the median of 2 series of measurements (whose values span 0.8 eV). This design may miss by another amount.", "quench_ps": 13.8, "partly_crystallised": false, "strongest_bragg_peak_of_the_cations": 0.291, "barriers_ev": {"electrons": 2.701, "holes": 1.512}, "r2scan_gap_at_one_k_point_ev": 1.72, "largest_force_left_ev_angstrom": 0.056, "structure_from_learned_potential": {"lattice_angstrom": [[9.567, 5.524, 0.0], [-9.567, 5.524, 0.0], [0.0, 0.0, 45.482]], "sites_fractional": [["Ga", 0.9962, 0.4957, 0.6163], ["Ga", 0.1654, 0.8412, 0.6176], ["Ga", 0.995, 0.0004, 0.6153], ["Ga", 0.1601, 0.335, 0.6138], ["Ga", 0.3338, 0.6722, 0.6194], ["Ga", 0.33, 0.1878, 0.6183], ["Ga", 0.5024, 0.5093, 0.6169], ["Ga", 0.6639, 0.8375, 0.6162], ["Ga", 0.4958, 0.0016, 0.6181], ["Ga", 0.6637, 0.3385, 0.6172], ["Ga", 0.8364, 0.6703, 0.6145], ["Ga", 0.831, 0.1668, 0.6168], ["N", 0.1647, 0.6699, 0.6048], ["N", 0.3321, 0.0134, 0.6051], ["N", 0.1606, 0.1678, 0.6021], ["N", 0.3322, 0.5056, 0.6037], ["N", 0.4965, 0.8352, 0.6025], ["N", 0.5002, 0.3407, 0.6027], ["N", 0.6706, 0.6742, 0.6021], ["N", 0.8295, 0.0009, 0.6017], ["N", 0.6634, 0.1698, 0.6045], ["N", 0.8317, 0.5004, 0.6019], ["N", 0.0018, 0.8377, 0.6015], ["N", 0.9948, 0.3324, 0.6009], ["Ga", 0.1668, 0.6672, 0.5608], ["Ga", 0.3334, 0.0023, 0.561], ["Ga", 0.1662, 0.1661, 0.5593], ["Ga", 0.334, 0.5019, 0.5602], ["Ga", 0.4993, 0.8332, 0.56], ["Ga", 0.5002, 0.334, 0.5599], ["Ga", 0.6674, 0.668, 0.5595], ["Ga", 0.8326, 0.9999, 0.5594], ["Ga", 0.6662, 0.167, 0.5606], ["Ga", 0.8331, 0.4996, 0.5595], ["Ga", 0.0007, 0.8338, 0.5592], ["Ga", 0.9988, 0.3329, 0.5589], ["N", 0.0, 0.5, 0.5457], ["N", 0.1667, 0.8333, 0.5457], ["N", 0.0, 0.0, 0.5457], ["N", 0.1667, 0.3333, 0.5457], ["N", 0.3333, 0.6667, 0.5457], ["N", 0.3333, 0.1667, 0.5457], ["N", 0.5, 0.5, 0.5457], ["N", 0.6667, 0.8333, 0.5457], ["N", 0.5, 0.0, 0.5457], ["N", 0.6667, 0.3333, 0.5457], ["N", 0.8333, 0.6667, 0.5457], ["N", 0.8333, 0.1667, 0.5457], ["Ga", 0.0, 0.5, 0.5027], ["Ga", 0.1667, 0.8333, 0.5027], ["Ga", 0.0, 0.0, 0.5027], ["Ga", 0.1667, 0.3333, 0.5027], ["Ga", 0.3333, 0.6667, 0.5027], ["Ga", 0.3333, 0.1667, 0.5027], ["Ga", 0.5, 0.5, 0.5027], ["Ga", 0.6667, 0.8333, 0.5027], ["Ga", 0.5, 0.0, 0.5027], ["Ga", 0.6667, 0.3333, 0.5027], ["Ga", 0.8333, 0.6667, 0.5027], ["Ga", 0.8333, 0.1667, 0.5027], ["N", 0.1667, 0.6667, 0.4886], ["N", 0.3333, 1.0, 0.4886], ["N", 0.1667, 0.1667, 0.4886], ["N", 0.3333, 0.5, 0.4886], ["N", 0.5, 0.8333, 0.4886], ["N", 0.5, 0.3333, 0.4886], ["N", 0.6667, 0.6667, 0.4886], ["N", 0.8333, 1.0, 0.4886], ["N", 0.6667, 0.1667, 0.4886], ["N", 0.8333, 0.5, 0.4886], ["N", 0.0, 0.8333, 0.4886], ["N", 1.0, 0.3333, 0.4886], ["Ga", 0.1667, 0.6667, 0.4456], ["Ga", 0.3333, 1.0, 0.4456], ["Ga", 0.1667, 0.1667, 0.4456], ["Ga", 0.3333, 0.5, 0.4456], ["Ga", 0.5, 0.8333, 0.4456], ["Ga", 0.5, 0.3333, 0.4456], ["Ga", 0.6667, 0.6667, 0.4456], ["Ga", 0.8333, 1.0, 0.4456], ["Ga", 0.6667, 0.1667, 0.4456], ["Ga", 0.8333, 0.5, 0.4456], ["Ga", 0.0, 0.8333, 0.4456], ["Ga", 1.0, 0.3333, 0.4456], ["N", 0.0, 0.5, 0.4315], ["N", 0.1667, 0.8333, 0.4315], ["N", 0.0, 0.0, 0.4315], ["N", 0.1667, 0.3333, 0.4315], ["N", 0.3333, 0.6667, 0.4315], ["N", 0.3333, 0.1667, 0.4315], ["N", 0.5, 0.5, 0.4315], ["N", 0.6667, 0.8333, 0.4315], ["N", 0.5, 0.0, 0.4315], ["N", 0.6667, 0.3333, 0.4315], ["N", 0.8333, 0.6667, 0.4315], ["N", 0.8333, 0.1667, 0.4315], ["Ga", 0.0, 0.5, 0.3885], ["Ga", 0.1667, 0.8333, 0.3885], ["Ga", 0.0, 0.0, 0.3885], ["Ga", 0.1667, 0.3333, 0.3885], ["Ga", 0.3333, 0.6667, 0.3885], ["Ga", 0.3333, 0.1667, 0.3885], ["Ga", 0.5, 0.5, 0.3885], ["Ga", 0.6667, 0.8333, 0.3885], ["Ga", 0.5, 0.0, 0.3885], ["Ga", 0.6667, 0.3333, 0.3885], ["Ga", 0.8333, 0.6667, 0.3885], ["Ga", 0.8333, 0.1667, 0.3885], ["N", 0.1667, 0.6667, 0.3744], ["N", 0.3333, 1.0, 0.3744], ["N", 0.1667, 0.1667, 0.3744], ["N", 0.3333, 0.5, 0.3744], ["N", 0.5, 0.8333, 0.3744], ["N", 0.5, 0.3333, 0.3744], ["N", 0.6667, 0.6667, 0.3744], ["N", 0.8333, 1.0, 0.3744], ["N", 0.6667, 0.1667, 0.3744], ["N", 0.8333, 0.5, 0.3744], ["N", 0.0, 0.8333, 0.3744], ["N", 1.0, 0.3333, 0.3744], ["H", 0.3333, 1.0, 0.352], ["H", 0.1667, 0.1667, 0.352], ["H", 0.3333, 0.5, 0.352], ["H", 0.5, 0.8333, 0.352], ["H", 0.6667, 0.6667, 0.352], ["H", 0.6667, 0.1667, 0.352], ["H", 0.8333, 0.5, 0.352], ["H", 0.0, 0.8333, 0.352], ["H", 1.0, 0.3333, 0.352], ["Ga", 0.0021, 0.4948, 0.0009], ["Ga", 0.1646, 0.83, 0.0008], ["Ga", 0.9972, 0.9966, 0.0008], ["Ga", 0.1731, 0.3304, 0.001], ["Ga", 0.3313, 0.6603, 0.9986], ["Ga", 0.331, 0.1608, 0.0017], ["Ga", 0.502, 0.4957, 0.0028], ["Ga", 0.6634, 0.8272, 0.0004], ["Ga", 0.5, 0.9961, 0.9998], ["Ga", 0.6664, 0.3279, 0.0001], ["Ga", 0.8359, 0.6615, 0.0026], ["Ga", 0.8313, 0.1582, 0.9998], ["N", 0.1684, 0.6648, 0.0138], ["N", 0.3329, 0.9947, 0.0138], ["N", 0.1647, 0.1626, 0.0152], ["N", 0.3353, 0.4979, 0.0149], ["N", 0.4963, 0.8269, 0.0138], ["N", 0.4973, 0.327, 0.015], ["N", 0.6692, 0.6643, 0.0147], ["N", 0.8295, 0.9917, 0.0147], ["N", 0.6673, 0.1622, 0.0139], ["N", 0.836, 0.4936, 0.0152], ["N", 0.9998, 0.8314, 0.0149], ["N", 0.0015, 0.3271, 0.0128], ["Ga", 0.1675, 0.6667, 0.057], ["Ga", 0.3337, 0.9992, 0.0571], ["Ga", 0.1663, 0.1664, 0.0576], ["Ga", 0.3335, 0.5002, 0.0575], ["Ga", 0.4993, 0.8323, 0.0567], ["Ga", 0.4999, 0.3324, 0.0576], ["Ga", 0.6673, 0.6672, 0.0576], ["Ga", 0.8328, 0.9988, 0.0573], ["Ga", 0.6669, 0.1662, 0.0568], ["Ga", 0.8336, 0.4987, 0.0576], ["Ga", 0.0002, 0.8336, 0.0576], ["Ga", 0.9999, 0.3322, 0.0567], ["N", 0.0, 0.5, 0.0712], ["N", 0.1667, 0.8333, 0.0712], ["N", 0.0, 0.0, 0.0712], ["N", 0.1667, 0.3333, 0.0712], ["N", 0.3333, 0.6667, 0.0712], ["N", 0.3333, 0.1667, 0.0712], ["N", 0.5, 0.5, 0.0712], ["N", 0.6667, 0.8333, 0.0712], ["N", 0.5, 0.0, 0.0712], ["N", 0.6667, 0.3333, 0.0712], ["N", 0.8333, 0.6667, 0.0712], ["N", 0.8333, 0.1667, 0.0712], ["Ga", 0.0, 0.5, 0.1142], ["Ga", 0.1667, 0.8333, 0.1142], ["Ga", 0.0, 0.0, 0.1142], ["Ga", 0.1667, 0.3333, 0.1142], ["Ga", 0.3333, 0.6667, 0.1142], ["Ga", 0.3333, 0.1667, 0.1142], ["Ga", 0.5, 0.5, 0.1142], ["Ga", 0.6667, 0.8333, 0.1142], ["Ga", 0.5, 0.0, 0.1142], ["Ga", 0.6667, 0.3333, 0.1142], ["Ga", 0.8333, 0.6667, 0.1142], ["Ga", 0.8333, 0.1667, 0.1142], ["N", 0.1667, 0.6667, 0.1283], ["N", 0.3333, 1.0, 0.1283], ["N", 0.1667, 0.1667, 0.1283], ["N", 0.3333, 0.5, 0.1283], ["N", 0.5, 0.8333, 0.1283], ["N", 0.5, 0.3333, 0.1283], ["N", 0.6667, 0.6667, 0.1283], ["N", 0.8333, 1.0, 0.1283], ["N", 0.6667, 0.1667, 0.1283], ["N", 0.8333, 0.5, 0.1283], ["N", 0.0, 0.8333, 0.1283], ["N", 1.0, 0.3333, 0.1283], ["Ga", 0.1667, 0.6667, 0.1713], ["Ga", 0.3333, 1.0, 0.1713], ["Ga", 0.1667, 0.1667, 0.1713], ["Ga", 0.3333, 0.5, 0.1713], ["Ga", 0.5, 0.8333, 0.1713], ["Ga", 0.5, 0.3333, 0.1713], ["Ga", 0.6667, 0.6667, 0.1713], ["Ga", 0.8333, 1.0, 0.1713], ["Ga", 0.6667, 0.1667, 0.1713], ["Ga", 0.8333, 0.5, 0.1713], ["Ga", 0.0, 0.8333, 0.1713], ["Ga", 1.0, 0.3333, 0.1713], ["N", 0.0, 0.5, 0.1854], ["N", 0.1667, 0.8333, 0.1854], ["N", 0.0, 0.0, 0.1854], ["N", 0.1667, 0.3333, 0.1854], ["N", 0.3333, 0.6667, 0.1854], ["N", 0.3333, 0.1667, 0.1854], ["N", 0.5, 0.5, 0.1854], ["N", 0.6667, 0.8333, 0.1854], ["N", 0.5, 0.0, 0.1854], ["N", 0.6667, 0.3333, 0.1854], ["N", 0.8333, 0.6667, 0.1854], ["N", 0.8333, 0.1667, 0.1854], ["Ga", 0.0, 0.5, 0.2284], ["Ga", 0.1667, 0.8333, 0.2284], ["Ga", 0.0, 0.0, 0.2284], ["Ga", 0.1667, 0.3333, 0.2284], ["Ga", 0.3333, 0.6667, 0.2284], ["Ga", 0.3333, 0.1667, 0.2284], ["Ga", 0.5, 0.5, 0.2284], ["Ga", 0.6667, 0.8333, 0.2284], ["Ga", 0.5, 0.0, 0.2284], ["Ga", 0.6667, 0.3333, 0.2284], ["Ga", 0.8333, 0.6667, 0.2284], ["Ga", 0.8333, 0.1667, 0.2284], ["N", 0.1667, 0.6667, 0.2425], ["N", 0.3333, 1.0, 0.2425], ["N", 0.1667, 0.1667, 0.2425], ["N", 0.3333, 0.5, 0.2425], ["N", 0.5, 0.8333, 0.2425], ["N", 0.5, 0.3333, 0.2425], ["N", 0.6667, 0.6667, 0.2425], ["N", 0.8333, 1.0, 0.2425], ["N", 0.6667, 0.1667, 0.2425], ["N", 0.8333, 0.5, 0.2425], ["N", 0.0, 0.8333, 0.2425], ["N", 1.0, 0.3333, 0.2425], ["H", 0.3333, 1.0, 0.2649], ["H", 0.1667, 0.1667, 0.2649], ["H", 0.3333, 0.5, 0.2649], ["H", 0.5, 0.8333, 0.2649], ["H", 0.6667, 0.6667, 0.2649], ["H", 0.6667, 0.1667, 0.2649], ["H", 0.8333, 0.5, 0.2649], ["H", 0.0, 0.8333, 0.2649], ["H", 1.0, 0.3333, 0.2649], ["O", 0.8784, 0.4122, 0.8723], ["Al", 0.3008, 0.7615, 0.8369], ["O", 0.1573, 0.7743, 0.8542], ["O", 0.6909, 0.5407, 0.911], ["O", 0.5906, 0.9949, 0.9131], ["O", 0.4164, 0.2973, 0.7612], ["O", 0.2568, 0.4258, 0.8001], ["Al", 0.8504, 0.9988, 0.6781], ["O", 0.0442, 0.5917, 0.7555], ["O", 0.4985, 0.5685, 0.7646], ["Al", 0.3412, 0.5755, 0.8822], ["Al", 0.5276, 0.4805, 0.8899], ["Al", 0.3336, 0.144, 0.828], ["O", 0.7067, 0.797, 0.7519], ["O", 0.3191, 0.6388, 0.7444], ["O", 0.9761, 0.9686, 0.6553], ["Al", 0.8255, 0.6702, 0.7192], ["B", 0.2649, 0.3586, 0.6673], ["O", 0.3841, 0.7121, 0.8601], ["O", 0.0245, 0.8228, 0.7136], ["Al", 0.0509, 0.7595, 0.8843], ["Al", 0.2871, 0.8201, 0.6771], ["Al", 0.5378, 0.2527, 0.776], ["Al", 0.847, 0.1897, 0.7906], ["O", 0.3397, 0.695, 0.6603], ["O", 0.8655, 0.1271, 0.7554], ["O", 0.8324, 0.1157, 0.9608], ["Al", 0.6829, 0.653, 0.773], ["O", 0.4778, 0.6019, 0.9083], ["Al", 0.1098, 0.4482, 0.8114], ["O", 0.8853, 0.6687, 0.6541], ["O", 0.1928, 0.1749, 0.8269], ["O", 0.4316, 0.1147, 0.7999], ["O", 0.8475, 0.1451, 0.6562], ["O", 0.6622, 0.8489, 0.6578], ["O", 0.2101, 0.6413, 0.8063], ["Al", 0.5418, 0.416, 0.6787], ["Al", 0.2208, 0.6859, 0.7678], ["Al", 0.8009, 0.5193, 0.8837], ["O", 0.8354, 0.9906, 0.9157], ["Al", 0.6187, 0.4585, 0.8225], ["Al", 0.9909, 0.8331, 0.6739], ["Al", 0.2849, 0.3621, 0.8336], ["O", 0.9727, 0.6237, 0.9095], ["O", 0.0131, 0.2974, 0.9205], ["O", 0.7124, 0.9863, 0.704], ["B", 0.5755, 0.0477, 0.8215], ["Al", 0.383, 0.1866, 0.7294], ["O", 0.8401, 0.631, 0.9623], ["Al", 0.0303, 0.1713, 0.7355], ["Al", 0.4924, 0.647, 0.9451], ["O", 0.6493, 0.5611, 0.7039], ["Al", 0.8361, 0.0085, 0.8773], ["O", 0.152, 0.1511, 0.9183], ["O", 0.1281, 0.8236, 0.9596], ["O", 0.5072, 0.7157, 0.7038], ["O", 0.3143, 0.8796, 0.7704], ["O", 0.4127, 0.8971, 0.7065], ["Al", 0.0133, 0.0592, 0.8273], ["Al", 0.7335, 0.9658, 0.7418], ["Al", 0.5538, 0.8987, 0.6829], ["O", 0.43, 0.3221, 0.9131], ["O", 0.6339, 0.2741, 0.8937], ["O", 0.6457, 0.4792, 0.8603], ["O", 0.8173, 0.8087, 0.6934], ["O", 0.8043, 0.6122, 0.7573], ["Al", 0.1568, 0.0712, 0.8849], ["O", 0.0402, 0.5223, 0.9598], ["Al", 0.2975, 0.2751, 0.9396], ["O", 0.3754, 0.4459, 0.8663], ["O", 0.9396, 0.3799, 0.7935], ["O", 0.1143, 0.9151, 0.9049], ["Al", 0.8422, 0.5006, 0.6685], ["O", 0.3253, 0.1245, 0.8686], ["Al", 0.9978, 0.6504, 0.9467], ["O", 0.9599, 0.8811, 0.8213], ["O", 0.4013, 0.0405, 0.9217], ["Al", 0.6378, 0.6942, 0.6819], ["Al", 0.3336, 0.4026, 0.7665], ["Al", 0.4479, 0.9631, 0.7421], ["O", 0.9488, 0.436, 0.6552], ["O", 0.0005, 0.3783, 0.7103], ["O", 0.4713, 0.9624, 0.6572], ["O", 0.5269, 0.5164, 0.9615], ["O", 0.8904, 0.7, 0.8649], ["O", 0.3281, 0.6208, 0.958], ["Al", 0.5071, 0.7169, 0.745], ["Al", 0.0596, 0.7944, 0.823], ["O", 0.3395, 0.3066, 0.6524], ["Al", 0.0126, 0.3606, 0.8817], ["O", 0.3132, 0.4469, 0.6903], ["O", 0.1613, 0.8532, 0.6594], ["O", 0.1381, 0.3335, 0.6549], ["O", 0.4316, 0.9199, 0.8177], ["Al", 0.8868, 0.5221, 0.7805], ["O", 0.5145, 0.1438, 0.7452], ["O", 0.1235, 0.3963, 0.8483], ["O", 0.7405, 0.8599, 0.8568], ["O", 0.0115, 0.0085, 0.9603], ["O", 0.9347, 0.1421, 0.8139], ["O", 0.5229, 0.987, 0.9603], ["O", 0.8564, 0.1773, 0.8737], ["O", 0.9518, 0.634, 0.8095], ["O", 0.1853, 0.3089, 0.7465], ["O", 0.4394, 0.3361, 0.8218], ["Al", 0.7303, 0.2284, 0.8713], ["O", 0.6683, 0.3858, 0.6574], ["O", 0.2027, 0.345, 0.9592], ["O", 0.9881, 0.1455, 0.6979], ["O", 0.1827, 0.6609, 0.6997], ["O", 0.1841, 0.5196, 0.9018], ["O", 0.236, 0.022, 0.728], ["O", 0.6864, 0.3934, 0.7935], ["O", 0.5568, 0.8982, 0.7534], ["Al", 0.8005, 0.7608, 0.8404], ["B", 0.0937, 0.9541, 0.7288], ["Al", 0.6727, 0.495, 0.9475], ["O", 0.6323, 0.8091, 0.9587], ["Al", 0.0282, 0.5414, 0.7177], ["Al", 0.4578, 0.1836, 0.8981], ["Al", 0.9809, 0.2892, 0.6777], ["O", 0.5979, 0.1105, 0.8476], ["O", 0.6657, 0.0959, 0.7987], ["Al", 0.6965, 0.9754, 0.9394], ["Al", 0.9763, 0.1301, 0.9358], ["O", 0.8827, 0.552, 0.705], ["O", 0.5512, 0.557, 0.6555], ["B", 0.4989, 0.0091, 0.931], ["Al", 0.1455, 0.4613, 0.9388], ["O", 0.0194, 0.0049, 0.7421], ["O", 0.0115, 0.0522, 0.867], ["O", 0.2227, 0.9434, 0.8124], ["O", 0.4515, 0.2685, 0.6982], ["Al", 0.1473, 0.9842, 0.9428], ["O", 0.6532, 0.3424, 0.9613], ["Al", 0.3123, 0.6042, 0.698], ["O", 0.2936, 0.1403, 0.9616], ["O", 0.6869, 0.6385, 0.8123], ["B", 0.3457, 0.9605, 0.7981]]}, "structure_after_r2scan": {"lattice_angstrom": [[9.567, 5.524, 0.0], [-9.567, 5.524, 0.0], [0.0, 0.0, 45.482]], "sites_fractional": [["Ga", 0.9974, 0.4962, 0.6162], ["Ga", 0.1665, 0.8413, 0.6175], ["Ga", 0.9962, 0.0006, 0.6152], ["Ga", 0.1617, 0.3354, 0.614], ["Ga", 0.335, 0.6727, 0.6194], ["Ga", 0.3311, 0.1876, 0.6182], ["Ga", 0.5033, 0.5092, 0.6169], ["Ga", 0.6648, 0.8378, 0.6162], ["Ga", 0.4973, 0.0021, 0.618], ["Ga", 0.6653, 0.3394, 0.6171], ["Ga", 0.8376, 0.6705, 0.6144], ["Ga", 0.833, 0.1675, 0.6169], ["N", 0.166, 0.6704, 0.6046], ["N", 0.3334, 0.0135, 0.605], ["N", 0.1617, 0.1683, 0.6021], ["N", 0.3334, 0.5059, 0.6037], ["N", 0.4977, 0.8355, 0.6024], ["N", 0.5014, 0.341, 0.6026], ["N", 0.6719, 0.6747, 0.6021], ["N", 0.8307, 0.0014, 0.6017], ["N", 0.6652, 0.1706, 0.6045], ["N", 0.8331, 0.5011, 0.6017], ["N", 0.0031, 0.838, 0.6014], ["N", 0.9965, 0.333, 0.6009], ["Ga", 0.167, 0.6673, 0.5608], ["Ga", 0.3336, 0.0024, 0.5611], ["Ga", 0.1663, 0.1663, 0.5594], ["Ga", 0.3341, 0.502, 0.5603], ["Ga", 0.4995, 0.8332, 0.56], ["Ga", 0.5003, 0.3341, 0.5599], ["Ga", 0.6676, 0.6681, 0.5596], ["Ga", 0.8327, 0.9999, 0.5595], ["Ga", 0.6664, 0.1671, 0.5607], ["Ga", 0.8332, 0.4997, 0.5594], ["Ga", 0.0009, 0.8339, 0.5592], ["Ga", 0.999, 0.3329, 0.559], ["N", 0.0, 0.5, 0.5457], ["N", 0.1667, 0.8333, 0.5457], ["N", 0.0, 0.0, 0.5457], ["N", 0.1667, 0.3333, 0.5457], ["N", 0.3333, 0.6667, 0.5457], ["N", 0.3333, 0.1667, 0.5457], ["N", 0.5, 0.5, 0.5457], ["N", 0.6667, 0.8333, 0.5457], ["N", 0.5, 0.0, 0.5457], ["N", 0.6667, 0.3333, 0.5457], ["N", 0.8333, 0.6667, 0.5457], ["N", 0.8333, 0.1667, 0.5457], ["Ga", 0.0, 0.5, 0.5027], ["Ga", 0.1667, 0.8333, 0.5027], ["Ga", 0.0, 0.0, 0.5027], ["Ga", 0.1667, 0.3333, 0.5027], ["Ga", 0.3333, 0.6667, 0.5027], ["Ga", 0.3333, 0.1667, 0.5027], ["Ga", 0.5, 0.5, 0.5027], ["Ga", 0.6667, 0.8333, 0.5027], ["Ga", 0.5, 0.0, 0.5027], ["Ga", 0.6667, 0.3333, 0.5027], ["Ga", 0.8333, 0.6667, 0.5027], ["Ga", 0.8333, 0.1667, 0.5027], ["N", 0.1667, 0.6667, 0.4886], ["N", 0.3333, 1.0, 0.4886], ["N", 0.1667, 0.1667, 0.4886], ["N", 0.3333, 0.5, 0.4886], ["N", 0.5, 0.8333, 0.4886], ["N", 0.5, 0.3333, 0.4886], ["N", 0.6667, 0.6667, 0.4886], ["N", 0.8333, 1.0, 0.4886], ["N", 0.6667, 0.1667, 0.4886], ["N", 0.8333, 0.5, 0.4886], ["N", 0.0, 0.8333, 0.4886], ["N", 1.0, 0.3333, 0.4886], ["Ga", 0.1667, 0.6667, 0.4456], ["Ga", 0.3333, 1.0, 0.4456], ["Ga", 0.1667, 0.1667, 0.4456], ["Ga", 0.3333, 0.5, 0.4456], ["Ga", 0.5, 0.8333, 0.4456], ["Ga", 0.5, 0.3333, 0.4456], ["Ga", 0.6667, 0.6667, 0.4456], ["Ga", 0.8333, 1.0, 0.4456], ["Ga", 0.6667, 0.1667, 0.4456], ["Ga", 0.8333, 0.5, 0.4456], ["Ga", 0.0, 0.8333, 0.4456], ["Ga", 1.0, 0.3333, 0.4456], ["N", 0.0, 0.5, 0.4315], ["N", 0.1667, 0.8333, 0.4315], ["N", 0.0, 0.0, 0.4315], ["N", 0.1667, 0.3333, 0.4315], ["N", 0.3333, 0.6667, 0.4315], ["N", 0.3333, 0.1667, 0.4315], ["N", 0.5, 0.5, 0.4315], ["N", 0.6667, 0.8333, 0.4315], ["N", 0.5, 0.0, 0.4315], ["N", 0.6667, 0.3333, 0.4315], ["N", 0.8333, 0.6667, 0.4315], ["N", 0.8333, 0.1667, 0.4315], ["Ga", 0.0, 0.5, 0.3885], ["Ga", 0.1667, 0.8333, 0.3885], ["Ga", 0.0, 0.0, 0.3885], ["Ga", 0.1667, 0.3333, 0.3885], ["Ga", 0.3333, 0.6667, 0.3885], ["Ga", 0.3333, 0.1667, 0.3885], ["Ga", 0.5, 0.5, 0.3885], ["Ga", 0.6667, 0.8333, 0.3885], ["Ga", 0.5, 0.0, 0.3885], ["Ga", 0.6667, 0.3333, 0.3885], ["Ga", 0.8333, 0.6667, 0.3885], ["Ga", 0.8333, 0.1667, 0.3885], ["N", 0.1667, 0.6667, 0.3744], ["N", 0.3333, 1.0, 0.3744], ["N", 0.1667, 0.1667, 0.3744], ["N", 0.3333, 0.5, 0.3744], ["N", 0.5, 0.8333, 0.3744], ["N", 0.5, 0.3333, 0.3744], ["N", 0.6667, 0.6667, 0.3744], ["N", 0.8333, 1.0, 0.3744], ["N", 0.6667, 0.1667, 0.3744], ["N", 0.8333, 0.5, 0.3744], ["N", 0.0, 0.8333, 0.3744], ["N", 1.0, 0.3333, 0.3744], ["H", 0.3333, 1.0, 0.352], ["H", 0.1667, 0.1667, 0.352], ["H", 0.3333, 0.5, 0.352], ["H", 0.5, 0.8333, 0.352], ["H", 0.6667, 0.6667, 0.352], ["H", 0.6667, 0.1667, 0.352], ["H", 0.8333, 0.5, 0.352], ["H", 0.0, 0.8333, 0.352], ["H", 1.0, 0.3333, 0.352], ["Ga", 0.0024, 0.4948, 0.0006], ["Ga", 0.1651, 0.8302, 0.0004], ["Ga", 0.9974, 0.9967, 0.0005], ["Ga", 0.1739, 0.3308, 0.0005], ["Ga", 0.3319, 0.661, 0.9983], ["Ga", 0.3311, 0.1609, 0.0011], ["Ga", 0.5022, 0.4964, 0.0023], ["Ga", 0.6639, 0.8278, 1.0], ["Ga", 0.5007, 0.997, 0.9993], ["Ga", 0.6665, 0.3284, 0.9996], ["Ga", 0.8363, 0.662, 0.0022], ["Ga", 0.8317, 0.1586, 0.9995], ["N", 0.1689, 0.6651, 0.0137], ["N", 0.3335, 0.9952, 0.0135], ["N", 0.1652, 0.1631, 0.015], ["N", 0.3358, 0.4985, 0.0147], ["N", 0.4971, 0.8279, 0.0136], ["N", 0.4973, 0.3275, 0.0147], ["N", 0.6698, 0.6649, 0.0146], ["N", 0.8299, 0.992, 0.0146], ["N", 0.6677, 0.1629, 0.0137], ["N", 0.8365, 0.494, 0.0151], ["N", 0.0003, 0.8317, 0.0148], ["N", 0.0024, 0.3275, 0.0127], ["Ga", 0.1676, 0.6668, 0.0568], ["Ga", 0.3337, 0.9993, 0.0569], ["Ga", 0.1664, 0.1665, 0.0574], ["Ga", 0.3335, 0.5003, 0.0573], ["Ga", 0.4992, 0.8324, 0.0566], ["Ga", 0.4997, 0.3324, 0.0573], ["Ga", 0.6674, 0.6673, 0.0574], ["Ga", 0.8328, 0.9987, 0.0571], ["Ga", 0.6669, 0.1664, 0.0566], ["Ga", 0.8336, 0.4987, 0.0574], ["Ga", 0.0001, 0.8336, 0.0574], ["Ga", 0.0001, 0.3322, 0.0566], ["N", 0.0, 0.5, 0.0712], ["N", 0.1667, 0.8333, 0.0712], ["N", 0.0, 0.0, 0.0712], ["N", 0.1667, 0.3333, 0.0712], ["N", 0.3333, 0.6667, 0.0712], ["N", 0.3333, 0.1667, 0.0712], ["N", 0.5, 0.5, 0.0712], ["N", 0.6667, 0.8333, 0.0712], ["N", 0.5, 0.0, 0.0712], ["N", 0.6667, 0.3333, 0.0712], ["N", 0.8333, 0.6667, 0.0712], ["N", 0.8333, 0.1667, 0.0712], ["Ga", 0.0, 0.5, 0.1142], ["Ga", 0.1667, 0.8333, 0.1142], ["Ga", 0.0, 0.0, 0.1142], ["Ga", 0.1667, 0.3333, 0.1142], ["Ga", 0.3333, 0.6667, 0.1142], ["Ga", 0.3333, 0.1667, 0.1142], ["Ga", 0.5, 0.5, 0.1142], ["Ga", 0.6667, 0.8333, 0.1142], ["Ga", 0.5, 0.0, 0.1142], ["Ga", 0.6667, 0.3333, 0.1142], ["Ga", 0.8333, 0.6667, 0.1142], ["Ga", 0.8333, 0.1667, 0.1142], ["N", 0.1667, 0.6667, 0.1283], ["N", 0.3333, 1.0, 0.1283], ["N", 0.1667, 0.1667, 0.1283], ["N", 0.3333, 0.5, 0.1283], ["N", 0.5, 0.8333, 0.1283], ["N", 0.5, 0.3333, 0.1283], ["N", 0.6667, 0.6667, 0.1283], ["N", 0.8333, 1.0, 0.1283], ["N", 0.6667, 0.1667, 0.1283], ["N", 0.8333, 0.5, 0.1283], ["N", 0.0, 0.8333, 0.1283], ["N", 1.0, 0.3333, 0.1283], ["Ga", 0.1667, 0.6667, 0.1713], ["Ga", 0.3333, 1.0, 0.1713], ["Ga", 0.1667, 0.1667, 0.1713], ["Ga", 0.3333, 0.5, 0.1713], ["Ga", 0.5, 0.8333, 0.1713], ["Ga", 0.5, 0.3333, 0.1713], ["Ga", 0.6667, 0.6667, 0.1713], ["Ga", 0.8333, 1.0, 0.1713], ["Ga", 0.6667, 0.1667, 0.1713], ["Ga", 0.8333, 0.5, 0.1713], ["Ga", 0.0, 0.8333, 0.1713], ["Ga", 1.0, 0.3333, 0.1713], ["N", 0.0, 0.5, 0.1854], ["N", 0.1667, 0.8333, 0.1854], ["N", 0.0, 0.0, 0.1854], ["N", 0.1667, 0.3333, 0.1854], ["N", 0.3333, 0.6667, 0.1854], ["N", 0.3333, 0.1667, 0.1854], ["N", 0.5, 0.5, 0.1854], ["N", 0.6667, 0.8333, 0.1854], ["N", 0.5, 0.0, 0.1854], ["N", 0.6667, 0.3333, 0.1854], ["N", 0.8333, 0.6667, 0.1854], ["N", 0.8333, 0.1667, 0.1854], ["Ga", 0.0, 0.5, 0.2284], ["Ga", 0.1667, 0.8333, 0.2284], ["Ga", 0.0, 0.0, 0.2284], ["Ga", 0.1667, 0.3333, 0.2284], ["Ga", 0.3333, 0.6667, 0.2284], ["Ga", 0.3333, 0.1667, 0.2284], ["Ga", 0.5, 0.5, 0.2284], ["Ga", 0.6667, 0.8333, 0.2284], ["Ga", 0.5, 0.0, 0.2284], ["Ga", 0.6667, 0.3333, 0.2284], ["Ga", 0.8333, 0.6667, 0.2284], ["Ga", 0.8333, 0.1667, 0.2284], ["N", 0.1667, 0.6667, 0.2425], ["N", 0.3333, 1.0, 0.2425], ["N", 0.1667, 0.1667, 0.2425], ["N", 0.3333, 0.5, 0.2425], ["N", 0.5, 0.8333, 0.2425], ["N", 0.5, 0.3333, 0.2425], ["N", 0.6667, 0.6667, 0.2425], ["N", 0.8333, 1.0, 0.2425], ["N", 0.6667, 0.1667, 0.2425], ["N", 0.8333, 0.5, 0.2425], ["N", 0.0, 0.8333, 0.2425], ["N", 1.0, 0.3333, 0.2425], ["H", 0.3333, 1.0, 0.2649], ["H", 0.1667, 0.1667, 0.2649], ["H", 0.3333, 0.5, 0.2649], ["H", 0.5, 0.8333, 0.2649], ["H", 0.6667, 0.6667, 0.2649], ["H", 0.6667, 0.1667, 0.2649], ["H", 0.8333, 0.5, 0.2649], ["H", 0.0, 0.8333, 0.2649], ["H", 1.0, 0.3333, 0.2649], ["O", 0.8783, 0.4108, 0.8717], ["Al", 0.302, 0.7654, 0.8368], ["O", 0.1566, 0.7743, 0.8542], ["O", 0.6891, 0.5391, 0.9106], ["O", 0.5911, 0.9955, 0.9125], ["O", 0.4213, 0.299, 0.7604], ["O", 0.2563, 0.4268, 0.7998], ["Al", 0.8534, 0.9991, 0.6783], ["O", 0.0463, 0.5923, 0.7554], ["O", 0.499, 0.5679, 0.7644], ["Al", 0.3422, 0.5781, 0.882], ["Al", 0.5266, 0.4815, 0.8893], ["Al", 0.3295, 0.1443, 0.8269], ["O", 0.7088, 0.7946, 0.7511], ["O", 0.3208, 0.6404, 0.7437], ["O", 0.9788, 0.9693, 0.6551], ["Al", 0.8279, 0.6714, 0.7193], ["B", 0.2672, 0.3601, 0.6673], ["O", 0.3835, 0.7149, 0.8601], ["O", 0.0257, 0.8234, 0.7136], ["Al", 0.0486, 0.7555, 0.8842], ["Al", 0.2898, 0.8219, 0.6771], ["Al", 0.5403, 0.2511, 0.7755], ["Al", 0.8451, 0.1882, 0.7904], ["O", 0.3409, 0.6956, 0.6601], ["O", 0.867, 0.1277, 0.7552], ["O", 0.8325, 0.1161, 0.9606], ["Al", 0.6835, 0.6513, 0.7728], ["O", 0.4784, 0.6038, 0.908], ["Al", 0.1118, 0.4523, 0.8112], ["O", 0.8892, 0.6696, 0.6537], ["O", 0.1879, 0.1739, 0.8254], ["O", 0.4265, 0.1147, 0.799], ["O", 0.8509, 0.1458, 0.6562], ["O", 0.6645, 0.8502, 0.6576], ["O", 0.2131, 0.6447, 0.8061], ["Al", 0.5452, 0.4181, 0.6788], ["Al", 0.2232, 0.6873, 0.7674], ["Al", 0.7971, 0.5143, 0.8834], ["O", 0.8345, 0.9896, 0.9156], ["Al", 0.6158, 0.4566, 0.8221], ["Al", 0.9934, 0.8338, 0.6738], ["Al", 0.2814, 0.3615, 0.8334], ["O", 0.9718, 0.6201, 0.9095], ["O", 0.0135, 0.2961, 0.9202], ["O", 0.7154, 0.9864, 0.704], ["B", 0.5751, 0.0504, 0.8204], ["Al", 0.3859, 0.1878, 0.7288], ["O", 0.8408, 0.6307, 0.962], ["Al", 0.0323, 0.1702, 0.7358], ["Al", 0.4927, 0.6477, 0.9448], ["O", 0.6518, 0.5626, 0.7039], ["Al", 0.8338, 0.0056, 0.877], ["O", 0.1502, 0.148, 0.9179], ["O", 0.1276, 0.823, 0.9594], ["O", 0.5098, 0.7171, 0.7035], ["O", 0.316, 0.8806, 0.7696], ["O", 0.416, 0.8978, 0.7064], ["Al", 0.009, 0.0548, 0.8269], ["Al", 0.7365, 0.9647, 0.7419], ["Al", 0.557, 0.9004, 0.6829], ["O", 0.4271, 0.3211, 0.9122], ["O", 0.6341, 0.275, 0.8928], ["O", 0.6429, 0.4784, 0.8599], ["O", 0.8199, 0.8095, 0.6929], ["O", 0.806, 0.6115, 0.7572], ["Al", 0.1544, 0.0678, 0.8845], ["O", 0.0406, 0.5212, 0.9597], ["Al", 0.2957, 0.2724, 0.9388], ["O", 0.3749, 0.4488, 0.8657], ["O", 0.9421, 0.3783, 0.7933], ["O", 0.1125, 0.9125, 0.9046], ["Al", 0.8449, 0.5015, 0.6685], ["O", 0.3225, 0.1237, 0.8678], ["Al", 0.9984, 0.6496, 0.9464], ["O", 0.9582, 0.8771, 0.8216], ["O", 0.4031, 0.0433, 0.921], ["Al", 0.6399, 0.6954, 0.6819], ["Al", 0.3355, 0.4008, 0.7667], ["Al", 0.4522, 0.9632, 0.742], ["O", 0.9499, 0.4362, 0.6549], ["O", 0.0008, 0.3796, 0.7101], ["O", 0.4744, 0.9628, 0.657], ["O", 0.5289, 0.5187, 0.9612], ["O", 0.8883, 0.695, 0.8651], ["O", 0.329, 0.6216, 0.9579], ["Al", 0.5086, 0.7158, 0.7448], ["Al", 0.0585, 0.7916, 0.8228], ["O", 0.3417, 0.3091, 0.652], ["Al", 0.0117, 0.3587, 0.8812], ["O", 0.3156, 0.4494, 0.6901], ["O", 0.1642, 0.8549, 0.6592], ["O", 0.1395, 0.3341, 0.6549], ["O", 0.433, 0.9223, 0.8171], ["Al", 0.8878, 0.5222, 0.7803], ["O", 0.516, 0.1433, 0.7445], ["O", 0.1207, 0.3924, 0.8476], ["O", 0.7383, 0.8535, 0.8577], ["O", 0.0105, 0.0077, 0.96], ["O", 0.915, 0.1223, 0.8141], ["O", 0.5253, 0.9905, 0.9598], ["O", 0.8554, 0.1754, 0.8739], ["O", 0.9527, 0.6311, 0.8095], ["O", 0.1884, 0.3068, 0.7463], ["O", 0.4358, 0.3359, 0.8214], ["Al", 0.731, 0.228, 0.8708], ["O", 0.6711, 0.3888, 0.657], ["O", 0.204, 0.3449, 0.9587], ["O", 0.9914, 0.1457, 0.6981], ["O", 0.1837, 0.6624, 0.6994], ["O", 0.1846, 0.5185, 0.9014], ["O", 0.2361, 0.0262, 0.7267], ["O", 0.6858, 0.3928, 0.7933], ["O", 0.5597, 0.8971, 0.7533], ["Al", 0.7987, 0.7561, 0.8408], ["B", 0.0943, 0.955, 0.7287], ["Al", 0.6732, 0.4961, 0.9471], ["O", 0.6321, 0.81, 0.9584], ["Al", 0.0303, 0.543, 0.7176], ["Al", 0.4575, 0.1846, 0.8968], ["Al", 0.9835, 0.2888, 0.6781], ["O", 0.6008, 0.1128, 0.8466], ["O", 0.6616, 0.1029, 0.7969], ["Al", 0.6962, 0.9763, 0.9391], ["Al", 0.9752, 0.1288, 0.9353], ["O", 0.8849, 0.5533, 0.7049], ["O", 0.5551, 0.5589, 0.6554], ["B", 0.5004, 0.0117, 0.9303], ["Al", 0.1446, 0.4598, 0.9383], ["O", 0.0184, 0.0029, 0.7425], ["O", 0.01, 0.0509, 0.8666], ["O", 0.2201, 0.9394, 0.8118], ["O", 0.4543, 0.2684, 0.6974], ["Al", 0.1448, 0.9824, 0.9424], ["O", 0.6524, 0.3431, 0.961], ["Al", 0.3145, 0.6066, 0.6982], ["O", 0.2921, 0.1386, 0.9612], ["O", 0.687, 0.6371, 0.812], ["B", 0.3443, 0.9608, 0.7974]]}, "definitions": "The barrier for holes is the channel's valence edge less the insulator's, and that for electrons is the insulator's conduction edge less the channel's. By our own rule, the glass's valence edge passes over one filled level for every 20 anions, which in oxides usually puts it 0.2 to 0.7 eV under the highest, and with nitrogen can put it further. Its conduction edge passes over up to as many empty levels that are spread over fewer than ten atoms.", "run_times": ["r²SCAN and HSE06 on the channel's crystal (4 atoms): 11 s on 16 vCPUs (Intel Xeon).", "melt, quench and vibrations of the glass with PET-MAD, 6 runs (125 atoms): 1,231 to 2,042 s each on 4 vCPUs (AMD EPYC, Intel Xeon).", "r²SCAN relaxation of the glass in the DFT code, 6 runs (125 atoms): 107 to 1,003 s each on 16 vCPUs (AMD EPYC, Intel Xeon).", "levels of the glass in the DFT code, once with HSE06 and twice with dielectric-dependent PBE0, 6 runs (125 atoms): 132 to 288 s each on 16 vCPUs (AMD EPYC, Intel Xeon).", "melt and quench of the insulator on the channel with PET-MAD, 10 runs (307 atoms): 722 to 2,619 s each on 16 vCPUs (AMD EPYC, Intel Xeon).", "r²SCAN relaxation of the stack in the DFT code, 10 runs (397 atoms): 293 to 1,126 s each on 16 vCPUs (AMD EPYC, Intel Xeon)."]}